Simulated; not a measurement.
{"formula": "Y2Ru2Si2B", "space_group": "C2/m", "property": "Mössbauer parameters", "of": {"nucleus": "99Ru"}, "method": {"name": "r²SCAN", "program": "dft", "known_error": "In our tests its isomer shifts missed 11 measured ones by 0.06 mm/s on average, of a range of 1.9."}, "notes": ["The parameters are for atoms at rest. Velocities are for the γ ray of 89.4 keV. The coupling is eQVzz, for the excited level's tabulated quadrupole moment Q of +231 mb (Stone, IAEA, INDC(NDS)-0833, 2021).", "The isomer shift is against Ru metal, from the density at the nucleus by a straight line that is fitted to the measured shifts of 11 sites. Four of those are complex ions, which we calculated in salts of our own choice. We haven't compared this nucleus's calculated couplings with measured ones."], "structure": {"cell": {"a": 10.787, "b": 4.142, "c": 6.928, "beta": 128.83}, "sites": [["Y", "4i", 0.4358, 0, 0.1731], ["Ru", "4i", 0.2123, 0, 0.3172], ["Si", "4i", 0.1558, 0, 0.6009], ["B", "2a", 0, 0, 0]], "relaxed_in": "r²SCAN", "starting_structure": "a calculated one from the Alexandria database"}, "values": {"sites": {"Ru": {"isomer_shift_mm_per_s": -0.08, "quadrupole_coupling_mm_per_s": 0.14, "Vzz_1e21_V_per_m2": 1.79, "asymmetry": 0.69, "Vzz_axis": "at 86° to its shortest bond (to B)"}}}, "ground_state": {"method": "r²SCAN", "program": "dft", "energy_above_hull_meV_per_atom": 0, "magnetic_order": "none"}, "notes_on_the_results": {"notes": ["By Löwdin's projections, Ru's d orbitals hold 7.43 electrons, and dxy + dx²−y² − (dxz + dyz)/2 − dz² is −0.03, with z along the axis of Vzz. These counts move charge from anions to cations, so they compare only between sites with like neighbours, and to about 0.03 electron. A positive imbalance makes Vzz more positive, but uneven p orbitals, which aren't counted, often outweigh it."]}, "run_times": {"this_property": ["r²SCAN single point with electric field gradients, 2 runs (7 atoms): 13 s (1,620 k-points) and 20 s (3,200 k-points) on 16 vCPUs (AMD EPYC).", "r²SCAN single point (7 atoms, 720 k-points): 28 s on 4 vCPUs (AMD EPYC).", "Together these used 11 vCPU-minutes."]}}